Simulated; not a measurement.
{"formula": "SrCaAu2P2", "space_group": "P-3m1", "property": "Bader charges", "method": {"name": "r²SCAN, with Bader's analysis of the density", "program": "our DFT code", "known_error": "In our tests on over 100 crystals, our DFT code's and VASP's mean charges of an element differed by 0.01 e in the median, and by about 0.3 e at most, in perchlorates, where our DFT code's match a calculation with all the electrons."}, "notes": ["A Bader charge is not an oxidation state: in a salt it's usually smaller, and in an alloy it also counts how the atoms share the space.", "Our own script averages the atoms' charges, and gives any maximum of the density on a bond between two like atoms of a non-metal or metalloid to those atoms.", "Electrons between the atoms, as in an electride, count as an atom's unless the density has a maximum there.", "The values leave out spin–orbit coupling."], "values": {"mean_charges_e": {"Sr": 1.47, "Ca": 1.48, "Au": -0.65, "P": -0.83}, "mean_basin_volumes_Å3": {"Sr": 18.2, "Ca": 13.3, "Au": 25.9, "P": 24.1}}, "structure": {"cell": {"a": 4.303, "c": 8.201}, "sites": [["Sr", "1a", 0, 0, 0], ["Ca", "1b", 0, 0, 0.5], ["Au", "2d", "1/3", "2/3", 0.265], ["P", "2d", "1/3", "2/3", 0.7414]], "relaxed_in": "r²SCAN", "starting_structure": "a calculated one from the Open Quantum Materials Database"}, "ground_state": {"method": "r²SCAN", "program": "our DFT code", "energy_above_hull_meV_per_atom": 0, "magnetic_order": "none"}, "run_times": {"this_property": ["Our DFT code, r²SCAN single point with Bader charges (6 atoms, 882 k-points): 19 s on 4 vCPUs (AMD EPYC)."]}}